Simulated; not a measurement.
{"formula": "TiFe4Pt", "space_group": "F-43m", "property": "plasma frequency and Fermi velocity", "method": {"name": "r²SCAN", "program": "The DFT code and BoltzTraP2 26.3.1", "known_error": "In our tests on 28 metals, its plasma frequencies missed the measured ones by 13% in the median and were mostly too high, most of all in the magnets Fe and FeSn, at 1.7 and 2.6 times the measured."}, "notes": ["BoltzTraP2 interpolated the bands from 104 irreducible k-points. The sums over the Fermi surface are at 300 K, without spin–orbit coupling. The plasma frequency is Drude's, unscreened. All electrons are taken to have one mean free path λ, which isn't calculated. Correlations that make electrons heavier are left out.", "These are the figures of the magnetic order that is given, and can change much with that order.", "The remaining notes are on the crystal's structure and ground state.", "r²SCAN puts the magnetic metals Cr, Fe and Co too low in energy beside many of their compounds, so one that has been made can seem unstable, most of all where that element is among its competing phases.", "r²SCAN can give a metal moments that are too large, or that the real one lacks, and can choose the wrong order."], "values": {"plasma_frequency_eV": 2.99, "rms_fermi_velocity_1e5_m_per_s": 1.99, "resistivity_times_mean_free_path_1e-16_ohm_m2": 16.3, "spin_polarisation_of_current_percent": 55}, "structure": {"cell": {"a": 6.784}, "sites": [["Ti", "4a", 0, 0, 0], ["Fe", "16e", 0.6253, 0.6253, 0.6253], ["Pt", "4c", 0.25, 0.25, 0.25]], "relaxed_in": "r²SCAN", "starting_structure": "a calculated one from the Alexandria database"}, "ground_state": {"method": "r²SCAN", "program": "dft", "energy_above_hull_meV_per_atom": 84, "magnetic_order": "ferrimagnetic"}, "notes_on_the_results": {"notes": ["The mean plasma frequency is 2.64 eV for the majority spin and 1.41 eV for the minority spin, which add in squares. In these sums the two spins have 0.12 and 1.01 states per eV and atom, with root-mean-square velocities of 5.36 and 0.99 × 10⁵ m/s. With one relaxation time, the current's spin polarisation is 55%, in favour of the majority spin."]}, "run_times": {"this_property": ["r²SCAN single point with band energies, 2 runs (6 atoms, 11×11×11 k-mesh, spin-polarised): 24 s (bands at 45 k-points) and 30 s (bands at 104 k-points) on 4 vCPUs (AMD EPYC).", "r²SCAN single point with band energies (6 atoms, 11×11×11 k-mesh, bands at 320 k-points, spin-polarised): 17 s on 16 vCPUs (AMD EPYC).", "BoltzTraP2, band interpolation and Boltzmann transport, 2 runs (6 atoms, 12 bands): 15 s (104 irreducible k-points) and 16 s (45 irreducible k-points) on 4 vCPUs (AMD EPYC).", "Together these used 10 vCPU-minutes."]}}